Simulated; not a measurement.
{"material": "amorphous SiO₂/largely crystalline HfO₂ with an oxide layer of 75% Ac and 25% Y", "family": "dipole layers between amorphous silica and largely crystalline hafnia", "design": {"dopant": "Y", "codopant": "Ac", "share": 75}, "added_cations_1e14_per_cm2": {"Ac": 5.44, "Y": 1.81}, "method": "Learned potentials made this structure. NEP89 quenched the two films, and PET-MAD relaxed them, and then, with every mass set to 25 u, melted the middle of the stack at 5000 K, held it at 3200 K for 4.5 ps, cooled it to 1400 K in 9 ps and then to 100 K, and relaxed it. r²SCAN at 500 eV (PAW, Γ point, dipole correction) then relaxed it for up to 12 steps, towards 0.12 eV/Å. Atoms tagged 0 stayed where the potentials put them, and those tagged 2 moved as one body. The undoped stacks' and crystalline oxides' values were calculated beforehand in the DFT code, with the same PAW files. A threshold shift is the vacuum step of a blank, which is the same stack with a layer of HfO₂, less this stack's.", "check_against_measurements": "This method missed its check: for six elements, differences between mean shifts were 0.32 V off, where 0.25 was allowed and predicting no change gives 0.44. That supports a large change's direction, and not its size. The other quantities are unchecked. No measured shift was compared for Ac. Measured with Y alone, in other stacks: −0.14 V for 0.1 nm of its oxide, and −0.22 V for 0.7 nm (Zheng et al., IEEE Transactions on Electron Devices, 2022).", "limits": "There is no silicon channel, gate metal or fixed charge, and the layer was put at the interface by hand. The potentials have no explicit long-range electrostatics. PET-MAD's energies favour large dipoles more than r²SCAN's do, so it probably exaggerates differences between layers. The slab's free faces can set its gap. The melt's height is fixed by an assumed volume for each oxide, which the added thickness mostly repeats.", "note": "This is one small glass. Its step scatters from glass to glass by 0.6 to 1.2 V, depending on the layer, so only the mean of many is a prediction. A state's shares are as the DFT code divides it among the atoms, and another division would give other shares.", "zero_of_the_shifts": "The blank only adds HfO₂ to HfO₂, which should shift nothing, yet its vacuum step lies 0.26 ± 0.05 V from that of the stack with no layer, for an unknown cause. So the zero of these shifts is unsure by about that much, and those from the blank were mostly more negative than the measured ones.", "threshold_shift_of_all_cells_V": {"mean": -0.555, "standard_error": 0.07, "cells": 128, "mean_from_the_stack_with_no_layer": -0.291}, "r2SCAN": {"vacuum_step_hafnia_less_silica_eV": -0.996, "slab_gap_eV": 4.168, "highest_filled_state_shares": {"O": 0.95, "Si": 0.02, "Hf": 0.01, "Ac": 0.01, "Y": 0.01}, "lowest_empty_state_shares": {"O": 0.39, "Si": 0.0, "Hf": 0.61, "Ac": 0.0, "Y": 0.0}, "threshold_shift_V": -0.421, "largest_force_left_eV_per_angstrom": 0.104, "dopants": {"Ac": {"effective_coordination_number": 5.7, "oxygen_bond_angstrom": 2.542, "share_of_its_oxygens_on_Si": 0.56, "share_of_its_oxygens_on_Hf": 0.44}, "Y": {"effective_coordination_number": 4.8, "oxygen_bond_angstrom": 2.232, "share_of_its_oxygens_on_Si": 0.4, "share_of_its_oxygens_on_Hf": 0.6}}, "Si_O_Si_bridges": 40, "oxygens_on_one_Si": 16, "O_O_bonds": 0}, "structure_from_the_learned_potentials": {"cell_angstrom": [10.5, 10.5, 30.0], "elements": "O O O O O O Si O O O O O Si Si O O Si O O Si O O Si Si O O O Si O Si Si O O O O O Si O O O Si O O Si Si Si O Si Si Si Si Si O O Si Si O O O O O Si O O Si O O O O O O O Hf O Hf Hf O Hf Hf Hf O Hf O O O O O O O Hf Hf O Hf Hf O O O O Hf O O O Hf O O O O Hf O O O O O Hf O O O Hf Hf Hf O Hf O O O Hf Hf O O O O O O O O O O Hf Hf O O O Hf O O Ac O Y Ac Ac O O O Ac O O Y O O O Ac O O Ac", "tags": "11011101000011110100001111110101011001101010001011111001111110011000000121112121222212212121211121221121211211122111211112222122112212222121112211111111111111111111", "positions_angstrom": [[8.761, 3.798, 11.277], [3.301, 9.893, 12.804], [5.738, 10.232, 6.313], [6.747, 6.404, 15.6], [3.103, 5.916, 13.322], [4.516, 1.378, 10.683], [6.43, 6.566, 7.541], [1.43, 8.322, 11.814], [1.25, 0.537, 7.426], [0.655, 1.933, 5.306], [3.642, 8.702, 6.751], [6.142, 5.999, 9.063], [4.962, 2.289, 12.001], [5.014, 6.684, 10.039], [10.063, 1.328, 9.11], [5.841, 7.607, 11.049], [0.728, 7.141, 7.942], [2.25, 1.886, 9.459], [9.621, 7.134, 5.395], [8.644, 1.46, 8.28], [10.139, 5.967, 7.699], [3.02, 0.403, 5.633], [4.165, 5.094, 12.421], [10.191, 1.172, 14.629], [6.093, 8.554, 14.033], [8.603, 1.057, 11.475], [9.78, 6.626, 11.434], [2.263, 6.682, 14.513], [0.461, 9.756, 5.2], [7.183, 7.875, 15.025], [0.999, 1.764, 8.463], [4.214, 5.569, 10.881], [2.16, 6.698, 7.29], [0.817, 7.514, 9.505], [6.473, 2.705, 11.588], [4.944, 6.432, 6.827], [1.363, 0.512, 5.809], [7.729, 2.328, 9.302], [9.602, 9.183, 11.093], [7.773, 0.113, 8.054], [3.435, 0.791, 9.607], [8.379, 9.39, 5.884], [7.788, 0.08, 18.52], [7.14, 9.61, 6.941], [4.124, 10.233, 6.69], [3.674, 7.267, 7.462], [5.055, 1.329, 13.29], [10.28, 2.947, 6.29], [0.126, 7.853, 10.94], [9.753, 6.629, 14.62], [9.867, 0.086, 11.893], [7.97, 2.49, 10.913], [0.717, 6.766, 13.972], [0.056, 8.493, 7.347], [9.87, 8.713, 5.894], [2.142, 9.76, 11.703], [9.513, 2.544, 14.048], [0.964, 0.42, 11.656], [3.89, 3.473, 12.305], [8.53, 7.584, 14.033], [9.451, 0.805, 16.013], [9.252, 5.818, 6.343], [8.962, 2.128, 6.828], [5.58, 5.208, 13.168], [8.83, 3.715, 14.926], [9.746, 4.379, 5.699], [3.961, 7.389, 9.057], [6.796, 8.162, 7.604], [7.65, 5.815, 6.749], [4.055, 0.388, 8.184], [0.745, 3.134, 7.606], [2.932, 9.905, 10.27], [5.227, 6.659, 23.27], [7.06, 5.378, 19.945], [4.897, 2.475, 17.84], [0.144, 5.679, 20.304], [5.226, 2.775, 24.743], [7.01, 7.644, 20.569], [3.476, 4.071, 24.373], [9.678, 0.526, 17.924], [1.727, 2.776, 24.745], [6.978, 9.322, 24.37], [10.477, 0.292, 22.984], [6.976, 2.821, 22.788], [3.984, 2.948, 16.081], [5.229, 8.027, 24.741], [5.226, 10.468, 24.795], [3.422, 1.612, 19.077], [3.474, 2.82, 22.788], [10.423, 2.433, 20.574], [3.476, 9.322, 24.37], [8.938, 6.852, 21.145], [6.974, 4.071, 24.373], [2.031, 0.132, 19.417], [5.829, 9.342, 20.1], [3.416, 6.658, 19.006], [3.476, 0.293, 22.981], [6.64, 2.412, 19.15], [8.724, 6.658, 23.271], [10.48, 8.072, 22.784], [1.804, 9.314, 20.925], [8.507, 1.728, 21.142], [10.477, 9.319, 24.372], [1.807, 1.56, 21.1], [3.478, 5.544, 22.984], [8.265, 9.355, 20.88], [5.414, 1.519, 21.208], [1.726, 6.657, 23.268], [1.262, 1.457, 14.953], [9.229, 4.113, 20.468], [9.148, 5.151, 14.128], [8.727, 8.026, 24.742], [8.726, 10.468, 24.8], [7.057, 3.536, 20.764], [1.001, 10.105, 17.704], [10.43, 7.723, 19.301], [10.477, 2.819, 22.791], [6.976, 0.46, 20.405], [10.214, 8.856, 20.871], [3.276, 3.057, 20.605], [6.431, 7.277, 18.605], [5.228, 1.408, 23.27], [3.478, 8.071, 22.786], [1.726, 5.217, 24.796], [5.226, 5.217, 24.797], [5.043, 5.496, 19.202], [1.726, 1.408, 23.272], [8.728, 2.777, 24.746], [4.989, 0.619, 16.987], [5.032, 4.158, 20.802], [8.723, 5.217, 24.799], [6.975, 5.544, 22.983], [1.727, 6.718, 21.152], [6.98, 8.072, 22.785], [1.726, 8.026, 24.74], [6.979, 0.296, 22.983], [1.727, 10.467, 24.798], [3.336, 7.95, 20.569], [10.475, 4.071, 24.375], [5.821, 4.508, 17.552], [5.137, 6.913, 21.09], [9.854, 6.855, 16.2], [8.728, 1.409, 23.274], [10.474, 5.544, 22.985], [9.57, 3.897, 16.347], [3.436, 0.515, 15.025], [1.425, 3.984, 20.552], [5.424, 4.625, 15.325], [5.726, 9.682, 12.129], [1.456, 3.718, 16.975], [7.471, 8.805, 16.283], [3.316, 9.186, 18.896], [7.247, 3.582, 15.111], [7.778, 5.754, 11.975], [2.696, 8.112, 15.136], [2.321, 5.654, 15.805], [6.05, 9.342, 17.775], [0.009, 2.264, 18.524], [9.822, 0.016, 13.524], [3.604, 3.984, 18.729], [1.577, 7.602, 17.437], [0.398, 5.387, 18.384], [10.394, 0.224, 19.958], [8.221, 5.623, 17.592]]}, "structure_after_r2SCAN": {"cell_angstrom": [10.5, 10.5, 30.0], "elements": "O O O O O O Si O O O O O Si Si O O Si O O Si O O Si Si O O O Si O Si Si O O O O O Si O O O Si O O Si Si Si O Si Si Si Si Si O O Si Si O O O O O Si O O Si O O O O O O O Hf O Hf Hf O Hf Hf Hf O Hf O O O O O O O Hf Hf O Hf Hf O O O O Hf O O O Hf O O O O Hf O O O O O Hf O O O Hf Hf Hf O Hf O O O Hf Hf O O O O O O O O O O Hf Hf O O O Hf O O Ac O Y Ac Ac O O O Ac O O Y O O O Ac O O Ac", "tags": "11011101000011110100001111110101011001101010001011111001111110011000000121112121222212212121211121221121211211122111211112222122112212222121112211111111111111111111", "positions_angstrom": [[8.823, 3.648, 11.34], [3.376, 9.742, 12.736], [5.738, 10.232, 6.313], [6.598, 6.145, 15.67], [3.001, 5.804, 13.253], [4.516, 1.273, 10.695], [6.43, 6.566, 7.541], [1.431, 8.236, 11.818], [1.25, 0.537, 7.426], [0.655, 1.933, 5.306], [3.642, 8.702, 6.751], [6.142, 5.999, 9.063], [4.948, 2.2, 12.01], [5.026, 6.698, 10.054], [10.065, 1.32, 9.098], [5.865, 7.628, 11.046], [0.728, 7.141, 7.942], [2.256, 1.88, 9.45], [9.621, 7.134, 5.395], [8.644, 1.46, 8.28], [10.139, 5.967, 7.699], [3.02, 0.403, 5.633], [4.14, 5.017, 12.426], [10.147, 0.875, 14.74], [6.089, 8.468, 14.222], [8.6, 0.939, 11.512], [9.73, 6.582, 11.456], [2.232, 6.459, 14.546], [0.461, 9.756, 5.2], [7.116, 7.613, 15.151], [0.999, 1.764, 8.463], [4.277, 5.553, 10.903], [2.16, 6.698, 7.29], [0.794, 7.462, 9.508], [6.474, 2.62, 11.599], [4.944, 6.432, 6.827], [1.363, 0.512, 5.809], [7.73, 2.286, 9.331], [9.631, 9.132, 11.061], [7.773, 0.113, 8.054], [3.414, 0.744, 9.616], [8.379, 9.39, 5.884], [7.674, -0.34, 18.647], [7.14, 9.61, 6.941], [4.124, 10.233, 6.69], [3.674, 7.267, 7.462], [5.04, 1.262, 13.312], [10.28, 2.947, 6.29], [0.116, 7.778, 10.958], [9.731, 6.398, 14.699], [9.89, -0.017, 11.936], [7.985, 2.384, 10.954], [0.674, 6.681, 14.058], [0.056, 8.493, 7.347], [9.87, 8.713, 5.894], [2.163, 9.666, 11.691], [9.549, 2.273, 14.129], [0.985, 0.344, 11.752], [3.883, 3.402, 12.231], [8.456, 7.313, 14.152], [9.343, 0.463, 16.08], [9.252, 5.818, 6.343], [8.962, 2.128, 6.828], [5.512, 5.105, 13.252], [8.849, 3.471, 14.954], [9.746, 4.379, 5.699], [3.961, 7.389, 9.057], [6.796, 8.162, 7.604], [7.65, 5.815, 6.749], [4.055, 0.388, 8.184], [0.745, 3.134, 7.606], [2.819, 9.866, 10.2], [5.118, 6.175, 23.366], [6.973, 4.939, 20.05], [4.833, 2.062, 17.9], [0.083, 5.19, 20.369], [5.118, 2.291, 24.84], [6.915, 7.178, 20.68], [3.368, 3.587, 24.47], [9.568, 0.078, 17.983], [1.618, 2.292, 24.842], [6.87, 8.838, 24.467], [10.368, -0.192, 23.081], [6.868, 2.338, 22.885], [3.947, 2.557, 16.154], [5.121, 7.544, 24.838], [5.118, 9.984, 24.892], [3.292, 1.175, 19.113], [3.366, 2.337, 22.885], [10.331, 1.952, 20.642], [3.368, 8.838, 24.467], [8.844, 6.378, 21.262], [6.866, 3.588, 24.47], [1.924, -0.314, 19.487], [5.721, 8.879, 20.225], [3.345, 6.214, 19.126], [3.368, -0.19, 23.078], [6.523, 1.979, 19.275], [8.616, 6.174, 23.368], [10.372, 7.588, 22.881], [1.688, 8.846, 21.003], [8.408, 1.261, 21.25], [10.369, 8.835, 24.469], [1.717, 1.074, 21.194], [3.37, 5.06, 23.08], [8.16, 8.886, 20.991], [5.26, 1.024, 21.308], [1.618, 6.174, 23.365], [1.211, 1.102, 15.135], [9.15, 3.639, 20.529], [9.214, 4.905, 14.172], [8.619, 7.543, 24.838], [8.618, 9.984, 24.897], [6.98, 3.099, 20.859], [0.885, 9.658, 17.788], [10.283, 7.246, 19.376], [10.369, 2.335, 22.888], [6.87, -0.004, 20.515], [10.117, 8.374, 20.948], [3.214, 2.571, 20.687], [6.312, 6.84, 18.721], [5.12, 0.924, 23.367], [3.37, 7.587, 22.883], [1.618, 4.733, 24.893], [5.118, 4.734, 24.894], [4.972, 5.048, 19.299], [1.618, 0.924, 23.369], [8.62, 2.293, 24.842], [4.943, 0.206, 17.09], [4.954, 3.7, 20.929], [8.615, 4.733, 24.896], [6.867, 5.06, 23.08], [1.618, 6.258, 21.257], [6.872, 7.588, 22.882], [1.618, 7.542, 24.836], [6.871, -0.188, 23.079], [1.619, 9.983, 24.895], [3.25, 7.509, 20.659], [10.367, 3.588, 24.471], [5.757, 4.109, 17.607], [5.04, 6.449, 21.207], [9.819, 6.545, 16.289], [8.62, 0.925, 23.37], [10.366, 5.06, 23.082], [9.524, 3.603, 16.408], [3.438, 0.122, 15.056], [1.344, 3.496, 20.652], [5.395, 4.286, 15.362], [5.936, 9.642, 12.26], [1.432, 3.287, 16.995], [7.483, 8.411, 16.49], [3.23, 8.757, 19.003], [7.254, 3.361, 15.054], [7.768, 5.575, 12.045], [2.731, 7.839, 15.246], [2.258, 5.329, 15.754], [5.943, 8.916, 17.887], [-0.068, 1.791, 18.596], [9.783, -0.213, 13.557], [3.564, 3.533, 18.842], [1.505, 7.183, 17.505], [0.403, 4.946, 18.467], [10.274, -0.242, 20.042], [8.151, 5.322, 17.656]]}, "run_times": ["melt and quench of 2 cells with the learned potential PET-MAD, 64 runs (164 atoms): 2,298 to 8,428 s each on 4 vCPUs (AMD EPYC, Intel Xeon).", "r²SCAN relaxation, 128 runs (164 atoms): 363 to 3,059 s each on 16 vCPUs (AMD EPYC, Intel Xeon).", "HSE06 single point, 4 runs (164 atoms): 1,008 to 1,417 s each on 16 vCPUs (AMD EPYC, Intel Xeon)."]}